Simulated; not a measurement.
{"formula": "LiBa2Cu3Sb4", "space_group": "P-4m2", "property": "plasma frequency and Fermi velocity", "method": {"name": "r²SCAN", "program": "The DFT code and BoltzTraP2 26.3.1", "known_error": "In our tests on 28 metals, its plasma frequencies missed the measured ones by 13% in the median and were mostly too high, most of all in the magnets Fe and FeSn, at 1.7 and 2.6 times the measured."}, "notes": ["BoltzTraP2 interpolated the bands from 550 irreducible k-points. The sums over the Fermi surface are at 300 K, without spin–orbit coupling. The plasma frequency is Drude's, unscreened. All electrons are taken to have one mean free path λ, which isn't calculated. Correlations that make electrons heavier are left out."], "structure": {"cell": {"a": 4.719, "c": 10.852}, "sites": [["Li", "1a", 0, 0, 0], ["Ba", "2g", 0, 0.5, 0.241], ["Cu", "1b", 0.5, 0.5, 0], ["Cu", "2g", 0, 0.5, 0.6247], ["Sb", "1c", 0.5, 0.5, 0.5], ["Sb", "1d", 0, 0, 0.5], ["Sb", "2g", 0, 0.5, 0.8688]], "relaxed_in": "r²SCAN", "starting_structure": "a calculated one from the Alexandria database"}, "values": {"plasma_frequency_eV": 4.35, "rms_fermi_velocity_1e5_m_per_s": 7.15, "resistivity_times_mean_free_path_1e-16_ohm_m2": 20.2, "lowest_plasma_frequency_eV": 2.11, "highest_plasma_frequency_eV": 5.12, "resistivity_times_mean_free_path_along_best_axis_1e-16_ohm_m2": 15.1, "resistivity_times_mean_free_path_along_worst_axis_1e-16_ohm_m2": 62.0}, "ground_state": {"method": "r²SCAN", "program": "dft", "energy_above_hull_meV_per_atom": 0, "magnetic_order": "none"}, "notes_on_the_results": {"notes": ["The plasma frequency is 5.12 eV in the ab plane and 2.11 along c, with a root mean square of 4.35. On their own k-mesh, these sums have 0.34 states per eV and atom at the Fermi level.", "The resistivity times λ is 15.1 × 10⁻¹⁶ Ω m² in the ab plane and 62.0 along c, with a harmonic mean of 20.2."]}, "run_times": {"this_property": ["r²SCAN single point with band energies (10 atoms, 196 k-points, bands at 40 k-points): 49 s on 4 vCPUs (Intel Xeon).", "r²SCAN single point with band energies, 6 runs (10 atoms, 196 k-points): from 20 s (bands at 93 k-points) to 58 s (bands at 320 k-points) on 16 vCPUs (Intel Xeon), summing to 3.8 min.", "BoltzTraP2, band interpolation and Boltzmann transport, 4 runs (10 atoms, 6 bands): from 5 s (40 irreducible k-points) to 6 s (550 irreducible k-points) on 4 vCPUs (AMD EPYC), summing to 21 s.", "Together these used 65 vCPU-minutes."]}}